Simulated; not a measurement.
{"formula": "Ta4AlC3", "space_group": "P6_3/mmc", "property": "relaxed structure and ground state", "method": {"name": "r²SCAN+D3", "program": "dft", "in_general": "The crystal is relaxed with density functional theory in a plane-wave PAW code, using r²SCAN+D3, with spin. That is r²SCAN, a meta-GGA functional, with the D3(BJ) correction for dispersion forces. DFT starts from a learned potential's guess (PET-MAD or PET-OMat) where that lies near the starting structure, and from the starting structure too where the guess goes far. A few collinear magnetic orders are tried wherever a moment survives, and the relaxation keeps the starting symmetry unless such an order lowers it. All this is at 0 K, for perfectly ordered crystals, without zero-point energy, spin–orbit coupling or a Hubbard U. D3 adds an attraction between pairs of atoms, whose strength goes by their elements and their numbers of neighbours. It is used with Becke–Johnson damping and without its three-body term. D4 has one, but its pair terms differ too, since they depend on charges and have other fitted numbers. In the binding between layers, chains or molecules, that difference outweighed the triples in about half of 38 crystals that we compared. For some elements the pairs' strength can change abruptly with the number of neighbours, which put steps of up to 75 meV per atom in the energies of their measured crystals as we scaled the cells. Such steps turned up with Cr, Mn, Fe, Co, Ni, Ge, Mo, Tc, Ru, Pd, In, Sn, W, Re, Tl and Pb, though seldom with some of them.", "caveats": ["Two forms have this group. This is β, with some Ta in trigonal prisms of C, and α is calculated apart."]}, "structure": {"cell": {"a": 3.078, "c": 24.522}, "sites": [["Ta", "4f", "1/3", "2/3", 0.0547], ["Ta", "4f", "1/3", "2/3", 0.6596], ["Al", "2c", "1/3", "2/3", 0.25], ["C", "2a", 0, 0, 0], ["C", "4e", 0, 0, 0.1105]], "relaxed_in": "r²SCAN+D3", "starting_structure": "a calculated one from the Materials Project", "before_relaxation": {"space_group": "P6_3/mmc", "cell": {"a": 3.108, "c": 24.682}, "sites": [["Ta", "4f", "1/3", "2/3", 0.0546], ["Ta", "4f", "1/3", "2/3", 0.6592], ["Al", "2c", "1/3", "2/3", 0.25], ["C", "2a", 0, 0, 0], ["C", "4e", 0, 0, 0.1103]]}}, "values": {"volume_Å3_per_atom": 12.57, "density_g_per_cm3": 12.99, "formation_energy_eV_per_atom": -0.599, "band_gap_eV": 0.0, "magnetic_order": "none"}, "notes_on_the_results": {"notes": ["Relaxed Ta₄AlC₃: space group P6_3/mmc, 16 atoms in the primitive cell, 12.57 Å³ per atom, 12.99 g/cm³", "Neighbours: Ta1 has 6 C (3 at 2.23 and 3 at 2.24 Å) and 12 Ta (6 at 3.08, 3 at 3.13 and 3 at 3.22 Å) [TaC₆ trigonal prism]. Ta2 has 3 C at 2.15 Å, 3 Al at 2.84 Å and 9 Ta (6 at 3.08 and 3 at 3.13 Å). Al has 6 Ta at 2.84 Å and 6 Al at 3.08 Å [anticuboctahedron]. C1 has 6 Ta at 2.23 Å. C2 has 6 Ta (3 at 2.15 and 3 at 2.24 Å).", "Formation energy: −0.599 eV per atom, from bcc Ta (space group Im-3m), fcc Al (space group Fm-3m) and graphite (space group P6_3/mmc).", "Magnetism: no moments. No lower state came from starting with parallel spins.", "Band gap (r²SCAN+D3): none, so it is a metal. Its electrons could fill whole bands, but these overlap the next by at least 1.74 eV. The density of states at the Fermi level, averaged over about 0.1 eV, is 0.23 per eV per atom."]}, "run_times": {"this_calculation": ["The learned potential PET-MAD, first guess at the structure, which DFT may not use (16 atoms): 8 s on 4 vCPUs (AMD EPYC).", "r²SCAN+D3 single point, 5 runs (16 atoms): from 10 s (288 k-points, light settings) to 35 s (288 k-points, spin-polarised, light settings) on 4 vCPUs (AMD EPYC), summing to 93 s.", "r²SCAN+D3 relaxation, 2 runs (16 atoms): 38 s (288 k-points, 7 steps) and 70 s (512 k-points, 6 steps) on 16 vCPUs (Intel Xeon).", "r²SCAN+D3 single point with band energies (16 atoms, 338 k-points, bands at 116 k-points): 7 s on 16 vCPUs (AMD EPYC).", "s-dftd3, D3 dispersion energies at several volumes (16 atoms): 1 s on 4 vCPUs (AMD EPYC).", "Together these used 37 vCPU-minutes."]}}